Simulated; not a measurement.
{"formula": "Zn3Ga8", "space_group": "Pm-3m", "property": "optical response and colour of a metal", "method": {"name": "r²SCAN", "program": "dft", "known_error": "In our tests on 21 metals, its reflectance near 633 nm missed the measured one by 4 percentage points in the median, but by 19 to 28 in copper, TiN and AuAl₂, and in an earlier test by 38 in VN."}, "notes": ["The spectrum is that of independent particles, without local fields or spin–orbit coupling. The free electrons' damping isn't calculated, but taken as 0.1 eV. The transitions between bands are smeared by 0.1 eV, and their lifetimes, which would smooth peaks and dips, are left out.", "A reflectance is a flat surface's at normal incidence, and the colour is that of its mirror reflection in daylight. They and ε are means over polarisations. The film is free-standing and has that mean ε, and the sunlight is AM1.5G. The sphere is far smaller than the wavelength, and a value for a range is a mean over photon energy.", "The lowest plasmon is taken as the first energy at which ε₁ rises through zero with an ε₂ under 2, or under 5 if that zero is sharp. The strongest peak of energy loss can lie far higher. Over 8 eV ε₁ often grazes zero, so the plasmon can be many eV wide, and another zero could have counted. Its energy hasn't been tested against measurement."], "structure": {"cell": {"a": 5.836}, "sites": [["Zn", "3c", 0, 0.5, 0.5], ["Ga", "8g", 0.2311, 0.2311, 0.2311]], "relaxed_in": "r²SCAN", "starting_structure": "a calculated one from the Alexandria database"}, "values": {"unscreened_plasma_energy_of_free_electrons_eV": 7.45, "lowest_plasmon_eV": 13.47, "interband_onset_eV": null, "reflectance_percent": {"450 nm": 83, "550 nm": 83, "633 nm": 84, "650 nm": 84}, "permittivity_at_633_nm": {"ε1": -36, "ε2": 25}, "interband_ε2": {"0.5 eV": 146, "0.75 eV": 116, "1 eV": 65, "1.25 eV": 68, "1.5 eV": 45, "2 eV": 23, "3 eV": 9.1, "5 eV": 3.4}, "plasmonic_quality_−ε1/ε2_at_633_nm": 1.4, "colour_CIELAB": {"L*": 93, "a*": 0, "b*": 0, "C*": 0}, "sunlight_absorbed_by_an_opaque_piece_percent": 17, "daylight_through_a_10_nm_film_percent": 12, "absorption_of_a_small_sphere_in_water_um2_per_um3": {"400 to 700 nm": 6.3, "700 to 1350 nm": 1.5}, "mean_interband_ε2_from_800_to_2500_nm": 86}, "ground_state": {"method": "r²SCAN", "program": "dft", "energy_above_hull_meV_per_atom": 58, "magnetic_order": "none"}, "notes_on_the_results": {"notes": ["With the transitions between bands, the lowest plasmon lies at 13.47 eV, where the mean ε₁ rises through zero and ε₂, with the free electrons' part, is 0.31.", "The mean ε₂ of the transitions between bands is already over 1 at 0.3 eV, the lowest energy that is looked at, so no onset is given. A clear window, in which it stays under 1 just above the plasmon, is looked for only where the plasmon lies under 5 eV.", "The absorption of a small sphere of it in water has no strong, clear peak between 0.5 and 5 eV, but rises to 70 μm² per μm³ by 5 eV. The sphere's plasmon needs ε₁ near −3.5 and a small ε₂.", "The remaining notes are on the crystal's structure and ground state.", "The crystal's relaxation began in space group R-3m with 11 atoms in the primitive cell, and ended within 0.03 Å of the higher symmetry of space group Pm-3m."]}, "run_times": {"this_property": ["r²SCAN single point with independent-particle optics (11 atoms, 500 k-points, 131 bands, k·p interpolation between the k-points): 2.3 min on 4 vCPUs (AMD EPYC)."]}}